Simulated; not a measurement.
{"formula": "Mg2Rh5GaB2", "space_group": "P4/mbm", "property": "plasma frequency and Fermi velocity", "method": {"name": "r²SCAN", "program": "The DFT code and BoltzTraP2 26.3.1", "known_error": "In our tests on 28 metals, its plasma frequencies missed the measured ones by 13% in the median and were mostly too high, most of all in the magnets Fe and FeSn, at 1.7 and 2.6 times the measured."}, "notes": ["BoltzTraP2 interpolated the bands from 1408 irreducible k-points. The sums over the Fermi surface are at 300 K, without spin–orbit coupling. The plasma frequency is Drude's, unscreened. All electrons are taken to have one mean free path λ, which isn't calculated. Correlations that make electrons heavier are left out."], "values": {"plasma_frequency_eV": 4.11, "rms_fermi_velocity_1e5_m_per_s": 5.61, "resistivity_times_mean_free_path_1e-16_ohm_m2": 17.1, "lowest_plasma_frequency_eV": 3.3, "highest_plasma_frequency_eV": 5.36, "resistivity_times_mean_free_path_along_best_axis_1e-16_ohm_m2": 10.0, "resistivity_times_mean_free_path_along_worst_axis_1e-16_ohm_m2": 26.4}, "structure": {"cell": {"a": 9.333, "c": 2.91}, "sites": [["Mg", "4g", 0.1758, 0.6758, 0], ["Rh", "2c", 0, 0.5, 0.5], ["Rh", "8j", 0.0711, 0.2152, 0.5], ["Ga", "2a", 0, 0, 0], ["B", "4g", 0.3736, 0.8736, 0]], "relaxed_in": "r²SCAN", "starting_structure": "a calculated one from the Materials Cloud three-dimensional crystals database, as copied in the data set Massive Atomic Diversity"}, "ground_state": {"method": "r²SCAN", "program": "dft", "energy_above_hull_meV_per_atom": 0, "magnetic_order": "none"}, "notes_on_the_results": {"notes": ["The plasma frequency is 3.30 eV in the ab plane and 5.36 along c, with a root mean square of 4.11.", "The resistivity times λ is 26.4 × 10⁻¹⁶ Ω m² in the ab plane and 10.0 along c, with a harmonic mean of 17.1."]}, "run_times": {"this_property": ["r²SCAN single point with band energies, 10 runs (20 atoms, 162 k-points): from 12 s (bands at 45 k-points) to 50 s (bands at 704 k-points) on 16 vCPUs (AMD EPYC), summing to 5.2 min.", "BoltzTraP2, band interpolation and Boltzmann transport, 5 runs (20 atoms): from 4 s (12 bands, 45 irreducible k-points) to 17 s (13 bands, 1,408 irreducible k-points) on 4 vCPUs (Intel Xeon), summing to 35 s.", "Together these used 85 vCPU-minutes."]}}